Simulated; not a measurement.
{"formula": "CdCr2S4", "space_group": "Fd-3m", "property": "sound speeds, the Debye temperature, and rough estimates of the thermal conductivity", "method": {"name": "Christoffel's equation for sound, starting from the crystal as relaxed in r²SCAN+D3", "program": "dft", "run_in": "r²SCAN+D3", "by_quantity": ["Debye temperature, longitudinal speed of sound, transverse speed of sound: r²SCAN+D3, from the elastic constants"], "in_general": "The elastic constants, from strained cells in the ground state's own method, give the speeds and the Debye temperature. Cahill's model gives the conductivity of a glass, and Slack's formula a rough one for the crystal, with no scattering calculated and the anharmonicity guessed from Poisson's ratio. In our test on 51 measured crystals, with r²SCAN's elastic constants, Slack's was typically off by a factor of 2.6, either way. The ground state's own program gives the stresses. Our own scripts fit the elastic constants to them, and apply the published formulas."}, "caution": "Some of these results are doubtful; see the notes after them.", "values": {"longitudinal_sound_speed_of_a_polycrystal_in_km/s": 5.68, "shear_sound_speed_of_a_polycrystal_in_km/s": 2.81, "Debye_mean_of_the_sound_speeds_in_km/s": 3.12, "highest_sound_speed_in_any_direction_in_km/s": 6.01, "lowest_sound_speed_in_any_direction_in_km/s": 2.23, "acoustic_impedance_of_a_polycrystal_in_MRayl": 24.3, "Debye_temperature_from_the_elastic_constants_in_K": 348, "least_lattice_thermal_conductivity_at_300_K_by_Cahill's_model_in_W/(m_K)": 0.79, "lattice_thermal_conductivity_at_300_K_by_Slack's_formula_in_W/(m_K)": 2.3}, "structure": {"origin_choice": 2, "cell": {"a": 10.225}, "sites": [["Cd", "8a", 0.125, 0.125, 0.125], ["Cr", "16d", 0.5, 0.5, 0.5], ["S", "32e", 0.265, 0.265, 0.265]], "relaxed_in": "r²SCAN+D3", "starting_structure": "a measured one from the Crystallography Open Database"}, "notes_on_the_results": {"notes": ["Sound, from the elastic constants by the DFT code's r²SCAN+D3: in a polycrystal 5.68 km/s lengthwise and 2.81 in shear, from a bulk modulus of 93.3 GPa, a shear modulus of 33.8 GPa and a density of 4.28 g/cm³. Its acoustic impedance is 24.3 MRayl.", "The three waves' speeds in km/s are 5.33, 3.28 and 3.28 along a. Over all directions they range from 2.23 to 6.01.", "Debye temperature: 348 K, from a mean speed of 3.12 km/s, which is over the single crystal's directions and weights the slowest waves most.", "Cahill's model gives 0.79 W/(m K) at 300 K for the conductivity that its lattice would have as a glass, which is roughly the least that it could have.", "Slack's formula gives 2.3 W/(m K) at 300 K, for 14 atoms in the primitive cell and a Grüneisen parameter of 2.04, which is only guessed from Poisson's ratio, 0.34. No scattering of phonons was calculated."], "on_the_method": {"caveats": ["D3's coefficients change steeply with this crystal's size, which may have given it a false cell, energy, modulus or magnetic order."]}}, "run_times": {"this_calculation": ["r²SCAN+D3 relaxation in a fixed cell for the elastic constants, 3 runs (14 atoms, 4×4×4 k-mesh, spin-polarised): from 17 s (1 step) to 29 s (4 steps) on 16 vCPUs, summing to 71 s."]}}